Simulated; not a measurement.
{"material": "amorphous In₅₄Ge₂₅Sn₁₅Zn₆ oxide", "family": "amorphous oxide semiconductors", "design": {"base": "In", "second": "Zn", "second_percent": 6, "third": "Sn", "third_percent": 15, "fourth": "Ge", "fourth_percent": 25}, "nominal_atomic_percent": {"Ge": 9.36, "In": 20.22, "O": 62.55, "Sn": 5.62, "Zn": 2.25}, "method": "One cell of this glass, which learned potentials quenched from the melt and DFT then relaxed. One cell's values scatter about the glass's. Springs kept the hot anions from pairing. So fast a quench leaves more disorder than a real glass has, and the composition may really crystallise or unmix. VASP then calculated the cells in r²SCAN+rVV10 at one k-point, without spin. A cell counts as relaxed if no force is over 0.15 eV/Å. A learned potential proposes how the ions follow a strain or a field, and directions in which it slides are pinned. That can leave one cell's modulus a fifth too high. The moduli are Voigt's averages, an upper bound. Neighbours are counted within 1.32 times the cation's usual distance to its three nearest anions, and their means are over the cations. The mean bond length averages each kind of bond's median. The formation energy is from the elements' crystals and molecules, whose runs had their own cutoff and k-meshes, with no correction. The electrons' responses are plain r²SCAN's. ε∞ is from our DFT code, by perturbation theory on a 3×3×3 mesh, with the cells as VASP had relaxed them. The ions' part of κ is VASP's, with Born charges from a finite field at one k-point. The spectrum is VASP's, of independent electrons on a 3×3×3 mesh, with the empty bands raised by HSE06's shift. Tauc's line is fitted where α is 30,000 to 200,000 per cm, and no gap is given where it ends well below the cells' lowest transitions. The index is at 633 nm, from our DFT code's ε∞, with that spectrum's dispersion.", "check_against_measurements": {"summary": "Against measurements on dense films and bulk glasses of oxides and oxynitrides, this method's mean error, and its root-mean-square error in a change, were: density 1% low and 5% (45 cases); Young's modulus 18% low and 21% (29 cases); index 1% high and 3% (34 cases); dielectric constant κ 3% low and 37% (76 cases); Tauc gap 13% low and 23% (31 cases, and 1 with no value). Over amorphous materials of all sorts, they were 1% high and 2% for 50 bond lengths, and 1% high and 13% for 53 coordination numbers. No formation energy or thermal conductivity was compared. Those cases had ε∞ from VASP's finite field at one k-point, so the index and κ with our DFT code's ε∞ haven't been compared with measurements.", "properties": {"density": {"bar": "met", "least_change_taken_as_resolved": "12%"}, "Young's modulus": {"bar": "missed, with an error in a change of 21% (23% among films), against a bar of 11% and 64% for predicting no change", "least_change_taken_as_resolved": "26%"}, "refractive index": {"bar": "missed, with an error in a change of 4.1% among films, against a bar of 3.5% and 19% for predicting no change", "least_change_taken_as_resolved": "7%"}, "dielectric constant κ": {"bar": "missed, with an error in a change of 37% (45% among films), against a bar of 15% and 90% for predicting no change", "least_change_taken_as_resolved": "57%"}, "mean bond length": {"bar": "missed, with an error in a change of 2.7% among films, against a bar of 2% and 22% for predicting no change", "least_change_taken_as_resolved": "4%"}, "mean coordination number": {"bar": "missed, with an error in a change of 13% (15% among films), against a bar of 10% and 69% for predicting no change", "least_change_taken_as_resolved": "17%"}}}, "atoms_in_the_cell": {"Ge": 9, "In": 20, "O": 61, "Sn": 5, "Zn": 3}, "density_g_per_cm3": 6.266, "youngs_modulus_gpa": 105.358, "mean_coordination": 5.378, "mean_bond_length_angstrom": 2.066, "formation_energy_ev_per_atom": -1.754, "static_dielectric_constant": 15.251, "refractive_index": 2.094, "bulk_modulus_gpa": 104.816, "shear_modulus_gpa": 39.535, "electronic_dielectric_constant": 4.16, "hse06_gap_between_levels_at_gamma_ev": 2.178, "failures": [], "structure_from_the_learned_potential": {"cubic_cell_side_angstrom": 10.843, "positions_angstrom": {"Ge": [[2.605, 0.75, 0.048], [4.868, 10.767, 5.54], [8.365, 5.617, 4.983], [8.923, 6.173, 1.633], [7.185, 1.408, 8.707], [10.811, 6.855, 10.193], [5.429, 5.785, 1.175], [10.506, 1.279, 8.608], [4.317, 3.51, 10.199]], "In": [[0.818, 3.501, 10.778], [1.93, 6.216, 1.994], [3.614, 8.47, 1.087], [0.284, 6.8, 6.606], [7.564, 8.416, 6.167], [5.797, 4.357, 7.275], [0.02, 4.321, 3.701], [8.932, 9.252, 9.189], [1.438, 9.491, 8.218], [0.12, 1.154, 2.629], [2.771, 5.143, 5.563], [5.052, 6.569, 4.097], [2.327, 8.692, 4.508], [2.922, 2.023, 7.993], [1.818, 1.372, 5.37], [5.131, 9.161, 8.498], [8.979, 4.26, 9.35], [5.902, 0.374, 0.166], [10.121, 10.234, 5.583], [5.738, 3.382, 3.879]], "O": [[4.857, 5.841, 8.59], [1.168, 2.201, 9.136], [9.788, 2.828, 7.824], [0.988, 5.933, 4.67], [1.727, 7.081, 10.589], [7.026, 2.455, 7.309], [9.017, 0.625, 2.003], [0.209, 7.749, 8.577], [6.881, 6.702, 5.109], [5.144, 9.187, 10.703], [9.171, 6.853, 5.974], [4.815, 4.545, 5.493], [1.258, 2.575, 3.818], [3.229, 8.32, 8.586], [3.329, 5.229, 3.368], [0.838, 10.689, 4.162], [2.135, 8.172, 2.516], [0.513, 0.625, 7.018], [8.284, 9.669, 4.491], [7.08, 2.073, 10.405], [9.764, 4.377, 5.541], [10.025, 3.035, 2.312], [1.453, 4.264, 1.73], [2.395, 3.121, 6.333], [6.07, 1.014, 4.838], [5.63, 9.485, 6.419], [2.83, 0.138, 9.258], [8.214, 7.652, 2.206], [6.99, 8.217, 8.309], [2.777, 4.319, 9.954], [10.642, 6.417, 1.257], [9.729, 2.561, 10.409], [9.134, 7.407, 10.287], [5.812, 0.337, 8.847], [1.023, 8.797, 6.142], [10.82, 10.498, 9.429], [1.969, 5.821, 7.436], [4.05, 1.885, 0.129], [6.197, 10.507, 2.173], [9.112, 1.332, 4.91], [9.18, 9.295, 7.115], [5.278, 7.791, 2.316], [3.829, 6.35, 0.651], [8.706, 0.604, 8.518], [6.567, 6.741, 0.223], [8.407, 4.714, 0.67], [4.158, 2.223, 3.22], [7.526, 5.061, 8.221], [9.031, 5.451, 3.307], [1.315, 1.539, 0.9], [7.676, 9.896, 10.787], [3.875, 10.133, 4.22], [7.089, 2.301, 2.645], [3.515, 0.566, 6.501], [6.019, 5.211, 2.733], [5.517, 4.196, 0.354], [7.332, 4.063, 5.246], [3.224, 10.523, 1.291], [3.58, 7.25, 5.327], [10.817, 5.145, 9.638], [4.719, 2.971, 8.57]], "Sn": [[8.7, 2.805, 6.146], [8.465, 2.6, 1.192], [6.828, 8.576, 1.174], [2.969, 6.318, 9.091], [7.656, 0.474, 3.539]], "Zn": [[6.706, 6.535, 9.163], [4.368, 0.42, 2.726], [2.806, 3.397, 2.772]]}}, "structure_relaxed_by_dft": {"cubic_cell_side_angstrom": 10.771, "positions_angstrom": {"Ge": [[2.423, 0.787, 10.643], [4.874, 10.723, 5.44], [8.285, 5.608, 4.856], [8.817, 6.235, 1.45], [7.161, 1.386, 8.656], [0.015, 6.824, 10.22], [5.338, 5.793, 1.227], [10.451, 1.276, 8.694], [4.318, 3.516, 10.128]], "In": [[0.833, 3.485, 0.054], [1.805, 6.238, 2.422], [3.396, 8.363, 0.912], [0.22, 6.753, 6.567], [7.495, 8.364, 6.129], [5.856, 4.37, 7.196], [10.695, 4.268, 3.596], [8.864, 9.136, 9.154], [1.413, 9.377, 8.209], [0.109, 1.101, 2.647], [2.731, 5.083, 5.582], [4.985, 6.532, 4.105], [2.313, 8.741, 4.543], [3.078, 1.941, 7.954], [1.702, 1.433, 5.44], [5.08, 9.085, 8.412], [9.033, 4.264, 9.221], [5.726, 0.356, 0.118], [10.044, 10.162, 5.574], [5.684, 3.341, 3.847]], "O": [[4.866, 5.782, 8.532], [1.373, 2.012, 9.289], [9.894, 2.832, 7.755], [0.982, 5.898, 4.512], [1.739, 7.298, 10.437], [7.093, 2.481, 7.289], [8.962, 0.593, 1.96], [10.758, 7.721, 8.581], [6.783, 6.635, 5.136], [5.075, 9.069, 10.603], [9.137, 6.905, 5.75], [4.765, 4.448, 5.49], [1.19, 2.58, 3.848], [3.219, 8.194, 8.417], [3.365, 5.152, 3.41], [0.872, 10.603, 4.192], [2.1, 8.22, 2.55], [0.504, 0.595, 7.072], [8.204, 9.635, 4.473], [7.022, 2.027, 10.356], [9.74, 4.424, 5.503], [10.024, 2.997, 2.121], [1.479, 4.336, 1.779], [2.329, 3.128, 6.439], [6.091, 1.076, 4.832], [5.596, 9.428, 6.347], [2.904, 0.005, 9.094], [8.138, 7.668, 2.232], [6.955, 8.149, 8.266], [2.754, 4.279, 9.841], [10.626, 6.428, 1.321], [9.742, 2.455, 10.241], [9.025, 7.182, 10.39], [5.759, 0.344, 8.722], [0.988, 8.723, 6.159], [0.029, 10.411, 9.512], [1.884, 5.811, 7.409], [3.964, 1.854, 0.008], [6.107, 10.434, 2.141], [9.132, 1.356, 4.837], [9.086, 9.249, 7.087], [5.134, 7.645, 2.243], [3.761, 6.281, 0.533], [8.691, 0.593, 8.484], [6.576, 6.66, 0.285], [8.415, 4.636, 0.558], [4.115, 2.157, 3.179], [7.59, 5.112, 8.105], [8.896, 5.396, 3.172], [1.364, 1.574, 1.039], [7.591, 9.811, 10.687], [3.947, 10.004, 4.122], [7.075, 2.31, 2.616], [3.501, 0.59, 6.358], [5.99, 5.177, 2.762], [5.463, 4.155, 0.444], [7.323, 4.021, 5.187], [3.122, 10.433, 1.097], [3.489, 7.199, 5.314], [0.094, 5.121, 9.638], [4.81, 2.981, 8.512]], "Sn": [[8.736, 2.81, 6.108], [8.394, 2.565, 1.111], [6.709, 8.546, 1.196], [2.979, 6.251, 9.062], [7.59, 0.48, 3.476]], "Zn": [[6.679, 6.478, 9.155], [4.152, 0.376, 2.589], [2.767, 3.335, 2.748]]}}, "run_times": ["r²SCAN response to a field in our DFT code, 4 runs (98 to 99 atoms): 27 to 31 s each on one H100."]}